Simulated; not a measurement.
{"formula": "NaInSn2I6", "space_group": "R3", "property": "electric field gradients and quadrupole couplings", "method": {"name": "r²SCAN+rVV10", "program": "dft", "known_error": "In our tests on 74 crystals, 83 quadrupole couplings of various elements lay typically 10% from the measured ones, and within 25% four times in five, though small ones can be far off."}, "notes": ["The gradients are for atoms at rest. Vzz is the tensor's principal value of largest size. A coupling is the size of eQVzz/h, for the isotope's tabulated quadrupole moment Q (Stone, IAEA, INDC(NDS)-0833, 2021). A site's number counts its element's sites in the structure's order.", "Spin–orbit coupling is left out, which can move the gradients at and beside In, Sn and I. In our tests it moved some heavy elements' by next to nothing, and Bi's in Bi₂Se₃ by over half.", "The remaining notes are on the crystal's structure and ground state.", "The gap of a halide in r²SCAN+rVV10 is typically 25 to 35% too narrow, by our tests.", "With spin–orbit coupling a gap in r²SCAN+rVV10 is usually too narrow, so it needn't be nearer the real one than the gap without."], "structure": {"cell": {"a": 8.06, "c": 22.04}, "sites": [["Na", "3a", 0, 0, 0], ["In", "3a", 0, 0, 0.4938], ["Sn", "3a", 0, 0, 0.1899], ["Sn", "3a", 0, 0, 0.685], ["I", "9b", 0.0151, 0.3336, 0.2652], ["I", "9b", 0.0508, 0.7095, 0.762]], "relaxed_in": "r²SCAN+rVV10", "starting_structure": "a calculated one from the Alexandria database"}, "values": {"sites": {"Na": {"Vzz_1e21_V_per_m2": 0.065, "asymmetry": 0.0, "isotope": "23Na", "quadrupole_coupling_size_MHz": 0.164, "highest_NQR_line_MHz": 0.082}, "In": {"Vzz_1e21_V_per_m2": 1.15, "asymmetry": 0.0, "isotope": "115In", "quadrupole_coupling_size_MHz": 21.4, "highest_NQR_line_MHz": 3.57}, "Sn1": {"Vzz_1e21_V_per_m2": 0.26, "asymmetry": 0.0}, "Sn2": {"Vzz_1e21_V_per_m2": 0.198, "asymmetry": 0.0}, "I1": {"Vzz_1e21_V_per_m2": 27.5, "asymmetry": 0.54, "Vzz_axis": "at 15° to its shortest bond (to Sn)", "isotope": "127I", "quadrupole_coupling_size_MHz": 457, "highest_NQR_line_MHz": 131}, "I2": {"Vzz_1e21_V_per_m2": 32.4, "asymmetry": 0.4, "Vzz_axis": "towards a neighbouring Sn", "isotope": "127I", "quadrupole_coupling_size_MHz": 539, "highest_NQR_line_MHz": 157}}}, "ground_state": {"method": "r²SCAN+rVV10", "program": "dft", "energy_above_hull_meV_per_atom": 51, "magnetic_order": "none"}, "notes_on_the_results": {"notes": ["By Löwdin's projections, I1's p orbital along the axis of Vzz holds 1.62 electrons, and the two across it 1.85 each on average; I2's p orbital along the axis of Vzz holds 1.59 electrons, and the two across it 1.86 each on average. These counts move charge from anions to cations, so they compare only between sites with like neighbours, and to about 0.03 electron. In our tests such counts followed large changes of a gradient, but not always those of about 10%."]}, "run_times": {"this_property": ["r²SCAN+rVV10 single point with electric field gradients (10 atoms, 100 k-points): 49 s on 4 vCPUs (Intel Xeon).", "r²SCAN+rVV10 single point (10 atoms, 100 k-points): 71 s on 4 vCPUs (Intel Xeon).", "Together these used 8.0 vCPU-minutes."]}}